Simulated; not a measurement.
{"formula": "Bi2Se3", "space_group": "R-3m", "property": "sound speeds, the Debye temperature, and rough estimates of the thermal conductivity", "method": {"name": "Christoffel's equation for sound, starting from the crystal as relaxed in LDA", "program": "dft", "run_in": "LDA", "by_quantity": ["Debye temperature, longitudinal speed of sound, transverse speed of sound: LDA, from the elastic constants"], "in_general": "The elastic constants, from strained cells in the ground state's own method, give the speeds and the Debye temperature. Cahill's model gives the conductivity of a glass, and Slack's formula a rough one for the crystal, with no scattering calculated and the anharmonicity guessed from Poisson's ratio. In our test on 51 measured crystals, with r²SCAN's elastic constants, Slack's was typically off by a factor of 2.6, either way. The ground state's own program gives the stresses. Our own scripts fit the elastic constants to them, and apply the published formulas.", "caveats": ["LDA has no long-range dispersion forces, so any speed that rests on contacts between neutral layers, chains or molecules is unsure."]}, "notes": ["LDA has no long-range dispersion forces, so any speed that rests on contacts between neutral layers, chains or molecules is unsure."], "caution": "Some of these results are doubtful; see the notes after them.", "structure": {"cell": {"a": 4.103, "c": 27.97}, "sites": [["Bi", "6c", 0, 0, 0.4012], ["Se", "3a", 0, 0, 0], ["Se", "6c", 0, 0, 0.2096]], "relaxed_in": "LDA", "starting_structure": "a measured one from the Crystallography Open Database"}, "values": {"longitudinal_sound_speed_of_a_polycrystal_in_km/s": 3.14, "shear_sound_speed_of_a_polycrystal_in_km/s": 1.81, "Debye_mean_of_the_sound_speeds_in_km/s": 1.94, "highest_sound_speed_in_any_direction_in_km/s": 3.74, "lowest_sound_speed_in_any_direction_in_km/s": 1.45, "acoustic_impedance_of_a_polycrystal_in_MRayl": 25.1, "Debye_temperature_from_the_elastic_constants_in_K": 192, "least_lattice_thermal_conductivity_at_300_K_by_Cahill's_model_in_W/(m_K)": 0.4, "lattice_thermal_conductivity_at_300_K_by_Slack's_formula_in_W/(m_K)": null}, "notes_on_the_results": {"notes": ["Sound, from the elastic constants by the DFT code's LDA: in a polycrystal 3.14 km/s lengthwise and 1.81 in shear, from a bulk modulus of 44.2 GPa, a shear modulus of 26.1 GPa and a density of 8.00 g/cm³. Its acoustic impedance is 25.1 MRayl.", "The three waves' speeds in km/s are 3.43, 2.45 and 1.45 along a; 2.56, 1.98 and 1.98 along c. Over all directions they range from 1.45 to 3.74.", "Debye temperature: 192 K, from a mean speed of 1.94 km/s, which is over the single crystal's directions and weights the slowest waves most.", "Cahill's model gives 0.40 W/(m K) at 300 K for the conductivity that its lattice would have as a glass, which is roughly the least that it could have.", "In LDA it is a metal, whose electrons carry and scatter heat, so Slack's estimate is left out.", "A strain moves atoms by up to 0.09 Å, so a constant may depend on the strain's size."]}, "run_times": {"this_calculation": ["LDA relaxation in a fixed cell for the elastic constants, 5 runs (5 atoms, 17×17×17 k-mesh): from 18 s (3 steps) to 6.4 min (5 steps) on 16 vCPUs (Intel Xeon), summing to 17 min.", "LDA single point for the elastic constants (5 atoms, 17×17×17 k-mesh): 7 s on 16 vCPUs (Intel Xeon).", "Together these used 4.5 vCPU-hours."]}}